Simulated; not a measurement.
{"material": "amorphous Al₀.₉Si₀.₁O₁.₅₅ on GaN", "family": "amorphous insulators on GaN and silicon carbide", "design": {"channel": "GaN", "host": "Al", "guest": "Si", "share": 0.1, "nitrogen": 0}, "what": "one periodic stack of amorphous Al₀.₉Si₀.₁O₁.₅₅ and GaN(0001), with two interfaces", "formula": "Al46Ga120H18N120O88Si5", "method": "Quenched from the melt with the learned potential PET-MAD, and partly relaxed in r²SCAN with the channel's inner planes held. The barriers use this stack's line-up, HSE06 edges for the channel, and dielectric-dependent PBE0 edges for the vibrating glass. The channel is two mirrored halves, whose backs are capped with hydrogen and face each other across a gap.", "check_against_measurements": {"summary": "Barriers for holes were compared with 18 photoemission values from three groups, mostly of simple oxides on GaN. A change of insulator within one group's values was 0.63 eV off, against 1.03 eV for predicting no change, but among the metal oxides alone it was hardly better than predicting no change. Barriers for electrons failed the same check (1.6 eV off, no better than no change), and oxynitrides, the interface's own dipole and the other properties are unchecked.", "properties": {"barrier for holes": {"bar": "missed, with an error in a change of 0.63 eV, where 0.5 was allowed and predicting no change gives 1.03", "least_change_taken_as_resolved": "0.65 eV"}}, "failed": {"barrier for electrons": "an error in a change of 1.63 eV, against a bar of 0.50 and 1.60 for predicting no change"}}, "caveats": ["The hybrid's gaps of these glasses can miss those of real films by about 2 eV either way. Silica's is 9.9 eV against a measured 8.9 (Afanas'ev and Stesmans, 2000), and MgO's barriers on GaN are 2.3 eV for holes and 0.1 for electrons, against a measured 1.2 and 2.8 (Supardan and colleagues, 2019)."], "caution": "Some of these results are doubtful; see the notes after them.", "against_photoemission": "This very pair wasn't compared. In the check's Al₂O₃ on GaN, the insulator's conduction edge over the channel's valence edge is 0.13 eV above the median of 3 series of measurements (whose values span 0.8 eV), and the barrier for holes is within 0.1 eV of the median of 2 series of measurements (whose values span 0.8 eV). This design may miss by another amount.", "quench_ps": 13.8, "barriers_ev": {"electrons": 2.832, "holes": 1.516}, "r2scan_gap_at_one_k_point_ev": 1.913, "largest_force_left_ev_angstrom": 0.021, "structure_from_learned_potential": {"lattice_angstrom": [[9.567, 5.524, 0.0], [-9.567, 5.524, 0.0], [0.0, 0.0, 45.522]], "sites_fractional": [["Ga", 0.0058, 0.4989, 0.6158], ["Ga", 0.1663, 0.829, 0.6168], ["Ga", 0.0056, 0.0022, 0.6154], ["Ga", 0.1707, 0.3317, 0.6161], ["Ga", 0.3325, 0.6682, 0.6158], ["Ga", 0.3357, 0.1592, 0.6159], ["Ga", 0.5086, 0.4953, 0.6181], ["Ga", 0.6704, 0.832, 0.6145], ["Ga", 0.5062, 0.9993, 0.6147], ["Ga", 0.6681, 0.3299, 0.6152], ["Ga", 0.8345, 0.6694, 0.6175], ["Ga", 0.8414, 0.1712, 0.6155], ["N", 0.1672, 0.6659, 0.601], ["N", 0.3353, 0.9923, 0.6023], ["N", 0.1729, 0.1668, 0.6017], ["N", 0.3408, 0.5011, 0.6049], ["N", 0.5026, 0.8309, 0.6012], ["N", 0.5003, 0.3288, 0.6022], ["N", 0.6671, 0.6628, 0.6019], ["N", 0.8374, 0.0013, 0.6027], ["N", 0.672, 0.1669, 0.6012], ["N", 0.8363, 0.501, 0.6042], ["N", 0.0022, 0.8334, 0.602], ["N", 0.0063, 0.3341, 0.6009], ["Ga", 0.1667, 0.667, 0.5589], ["Ga", 0.3331, 0.9984, 0.5593], ["Ga", 0.1676, 0.1668, 0.5591], ["Ga", 0.3347, 0.5003, 0.5602], ["Ga", 0.5, 0.8329, 0.5589], ["Ga", 0.4996, 0.3328, 0.5593], ["Ga", 0.6665, 0.6655, 0.5593], ["Ga", 0.834, 0.0005, 0.5592], ["Ga", 0.6674, 0.1667, 0.5587], ["Ga", 0.8342, 0.5008, 0.56], ["Ga", 0.0004, 0.8331, 0.5594], ["Ga", 0.0009, 0.3337, 0.5588], ["N", 0.0, 0.5, 0.5452], ["N", 0.1667, 0.8333, 0.5452], ["N", 0.0, 0.0, 0.5452], ["N", 0.1667, 0.3333, 0.5452], ["N", 0.3333, 0.6667, 0.5452], ["N", 0.3333, 0.1667, 0.5452], ["N", 0.5, 0.5, 0.5452], ["N", 0.6667, 0.8333, 0.5452], ["N", 0.5, 0.0, 0.5452], ["N", 0.6667, 0.3333, 0.5452], ["N", 0.8333, 0.6667, 0.5452], ["N", 0.8333, 0.1667, 0.5452], ["Ga", 0.0, 0.5, 0.5022], ["Ga", 0.1667, 0.8333, 0.5022], ["Ga", 0.0, 0.0, 0.5022], ["Ga", 0.1667, 0.3333, 0.5022], ["Ga", 0.3333, 0.6667, 0.5022], ["Ga", 0.3333, 0.1667, 0.5022], ["Ga", 0.5, 0.5, 0.5022], ["Ga", 0.6667, 0.8333, 0.5022], ["Ga", 0.5, 0.0, 0.5022], ["Ga", 0.6667, 0.3333, 0.5022], ["Ga", 0.8333, 0.6667, 0.5022], ["Ga", 0.8333, 0.1667, 0.5022], ["N", 0.1667, 0.6667, 0.4882], ["N", 0.3333, 1.0, 0.4882], ["N", 0.1667, 0.1667, 0.4882], ["N", 0.3333, 0.5, 0.4882], ["N", 0.5, 0.8333, 0.4882], ["N", 0.5, 0.3333, 0.4882], ["N", 0.6667, 0.6667, 0.4882], ["N", 0.8333, 1.0, 0.4882], ["N", 0.6667, 0.1667, 0.4882], ["N", 0.8333, 0.5, 0.4882], ["N", 0.0, 0.8333, 0.4882], ["N", 1.0, 0.3333, 0.4882], ["Ga", 0.1667, 0.6667, 0.4452], ["Ga", 0.3333, 1.0, 0.4452], ["Ga", 0.1667, 0.1667, 0.4452], ["Ga", 0.3333, 0.5, 0.4452], ["Ga", 0.5, 0.8333, 0.4452], ["Ga", 0.5, 0.3333, 0.4452], ["Ga", 0.6667, 0.6667, 0.4452], ["Ga", 0.8333, 1.0, 0.4452], ["Ga", 0.6667, 0.1667, 0.4452], ["Ga", 0.8333, 0.5, 0.4452], ["Ga", 0.0, 0.8333, 0.4452], ["Ga", 1.0, 0.3333, 0.4452], ["N", 0.0, 0.5, 0.4311], ["N", 0.1667, 0.8333, 0.4311], ["N", 0.0, 0.0, 0.4311], ["N", 0.1667, 0.3333, 0.4311], ["N", 0.3333, 0.6667, 0.4311], ["N", 0.3333, 0.1667, 0.4311], ["N", 0.5, 0.5, 0.4311], ["N", 0.6667, 0.8333, 0.4311], ["N", 0.5, 0.0, 0.4311], ["N", 0.6667, 0.3333, 0.4311], ["N", 0.8333, 0.6667, 0.4311], ["N", 0.8333, 0.1667, 0.4311], ["Ga", 0.0, 0.5, 0.3881], ["Ga", 0.1667, 0.8333, 0.3881], ["Ga", 0.0, 0.0, 0.3881], ["Ga", 0.1667, 0.3333, 0.3881], ["Ga", 0.3333, 0.6667, 0.3881], ["Ga", 0.3333, 0.1667, 0.3881], ["Ga", 0.5, 0.5, 0.3881], ["Ga", 0.6667, 0.8333, 0.3881], ["Ga", 0.5, 0.0, 0.3881], ["Ga", 0.6667, 0.3333, 0.3881], ["Ga", 0.8333, 0.6667, 0.3881], ["Ga", 0.8333, 0.1667, 0.3881], ["N", 0.1667, 0.6667, 0.3741], ["N", 0.3333, 1.0, 0.3741], ["N", 0.1667, 0.1667, 0.3741], ["N", 0.3333, 0.5, 0.3741], ["N", 0.5, 0.8333, 0.3741], ["N", 0.5, 0.3333, 0.3741], ["N", 0.6667, 0.6667, 0.3741], ["N", 0.8333, 1.0, 0.3741], ["N", 0.6667, 0.1667, 0.3741], ["N", 0.8333, 0.5, 0.3741], ["N", 0.0, 0.8333, 0.3741], ["N", 1.0, 0.3333, 0.3741], ["H", 0.3333, 1.0, 0.3517], ["H", 0.1667, 0.1667, 0.3517], ["H", 0.3333, 0.5, 0.3517], ["H", 0.5, 0.8333, 0.3517], ["H", 0.6667, 0.6667, 0.3517], ["H", 0.6667, 0.1667, 0.3517], ["H", 0.8333, 0.5, 0.3517], ["H", 0.0, 0.8333, 0.3517], ["H", 1.0, 0.3333, 0.3517], ["Ga", 0.9947, 0.4947, 0.9992], ["Ga", 0.1656, 0.8337, 0.9979], ["Ga", 0.0018, 0.9934, 0.0023], ["Ga", 0.1649, 0.334, 0.0005], ["Ga", 0.332, 0.6654, 0.0005], ["Ga", 0.343, 0.1724, 0.9947], ["Ga", 0.4917, 0.4959, 0.9997], ["Ga", 0.6665, 0.8332, 0.0028], ["Ga", 0.5004, 0.998, 0.0003], ["Ga", 0.6672, 0.3295, 0.0032], ["Ga", 0.8333, 0.6622, 0.0021], ["Ga", 0.8389, 0.1687, 0.002], ["N", 0.1639, 0.6648, 0.0122], ["N", 0.3352, 0.0031, 0.0119], ["N", 0.1721, 0.1663, 0.0111], ["N", 0.33, 0.5006, 0.0153], ["N", 0.4975, 0.832, 0.0146], ["N", 0.5002, 0.3336, 0.0139], ["N", 0.6633, 0.6629, 0.0131], ["N", 0.8357, 0.999, 0.0154], ["N", 0.6672, 0.1608, 0.0146], ["N", 0.8321, 0.4965, 0.0157], ["N", 0.9998, 0.8282, 0.0158], ["N", 0.0006, 0.3344, 0.0157], ["Ga", 0.1658, 0.6664, 0.0561], ["Ga", 0.3331, 0.0011, 0.0558], ["Ga", 0.1688, 0.1674, 0.056], ["Ga", 0.333, 0.5003, 0.0575], ["Ga", 0.499, 0.8332, 0.0575], ["Ga", 0.499, 0.3329, 0.0568], ["Ga", 0.6659, 0.6653, 0.0569], ["Ga", 0.8341, 0.0004, 0.0578], ["Ga", 0.6667, 0.1654, 0.0576], ["Ga", 0.834, 0.4996, 0.0578], ["Ga", 0.0005, 0.8325, 0.0577], ["Ga", 0.0005, 0.3341, 0.0577], ["N", 0.0, 0.5, 0.0711], ["N", 0.1667, 0.8333, 0.0711], ["N", 0.0, 0.0, 0.0711], ["N", 0.1667, 0.3333, 0.0711], ["N", 0.3333, 0.6667, 0.0711], ["N", 0.3333, 0.1667, 0.0711], ["N", 0.5, 0.5, 0.0711], ["N", 0.6667, 0.8333, 0.0711], ["N", 0.5, 0.0, 0.0711], ["N", 0.6667, 0.3333, 0.0711], ["N", 0.8333, 0.6667, 0.0711], ["N", 0.8333, 0.1667, 0.0711], ["Ga", 0.0, 0.5, 0.1141], ["Ga", 0.1667, 0.8333, 0.1141], ["Ga", 0.0, 0.0, 0.1141], ["Ga", 0.1667, 0.3333, 0.1141], ["Ga", 0.3333, 0.6667, 0.1141], ["Ga", 0.3333, 0.1667, 0.1141], ["Ga", 0.5, 0.5, 0.1141], ["Ga", 0.6667, 0.8333, 0.1141], ["Ga", 0.5, 0.0, 0.1141], ["Ga", 0.6667, 0.3333, 0.1141], ["Ga", 0.8333, 0.6667, 0.1141], ["Ga", 0.8333, 0.1667, 0.1141], ["N", 0.1667, 0.6667, 0.1282], ["N", 0.3333, 1.0, 0.1282], ["N", 0.1667, 0.1667, 0.1282], ["N", 0.3333, 0.5, 0.1282], ["N", 0.5, 0.8333, 0.1282], ["N", 0.5, 0.3333, 0.1282], ["N", 0.6667, 0.6667, 0.1282], ["N", 0.8333, 1.0, 0.1282], ["N", 0.6667, 0.1667, 0.1282], ["N", 0.8333, 0.5, 0.1282], ["N", 0.0, 0.8333, 0.1282], ["N", 1.0, 0.3333, 0.1282], ["Ga", 0.1667, 0.6667, 0.1712], ["Ga", 0.3333, 1.0, 0.1712], ["Ga", 0.1667, 0.1667, 0.1712], ["Ga", 0.3333, 0.5, 0.1712], ["Ga", 0.5, 0.8333, 0.1712], ["Ga", 0.5, 0.3333, 0.1712], ["Ga", 0.6667, 0.6667, 0.1712], ["Ga", 0.8333, 1.0, 0.1712], ["Ga", 0.6667, 0.1667, 0.1712], ["Ga", 0.8333, 0.5, 0.1712], ["Ga", 0.0, 0.8333, 0.1712], ["Ga", 1.0, 0.3333, 0.1712], ["N", 0.0, 0.5, 0.1852], ["N", 0.1667, 0.8333, 0.1852], ["N", 0.0, 0.0, 0.1852], ["N", 0.1667, 0.3333, 0.1852], ["N", 0.3333, 0.6667, 0.1852], ["N", 0.3333, 0.1667, 0.1852], ["N", 0.5, 0.5, 0.1852], ["N", 0.6667, 0.8333, 0.1852], ["N", 0.5, 0.0, 0.1852], ["N", 0.6667, 0.3333, 0.1852], ["N", 0.8333, 0.6667, 0.1852], ["N", 0.8333, 0.1667, 0.1852], ["Ga", 0.0, 0.5, 0.2282], ["Ga", 0.1667, 0.8333, 0.2282], ["Ga", 0.0, 0.0, 0.2282], ["Ga", 0.1667, 0.3333, 0.2282], ["Ga", 0.3333, 0.6667, 0.2282], ["Ga", 0.3333, 0.1667, 0.2282], ["Ga", 0.5, 0.5, 0.2282], ["Ga", 0.6667, 0.8333, 0.2282], ["Ga", 0.5, 0.0, 0.2282], ["Ga", 0.6667, 0.3333, 0.2282], ["Ga", 0.8333, 0.6667, 0.2282], ["Ga", 0.8333, 0.1667, 0.2282], ["N", 0.1667, 0.6667, 0.2423], ["N", 0.3333, 1.0, 0.2423], ["N", 0.1667, 0.1667, 0.2423], ["N", 0.3333, 0.5, 0.2423], ["N", 0.5, 0.8333, 0.2423], ["N", 0.5, 0.3333, 0.2423], ["N", 0.6667, 0.6667, 0.2423], ["N", 0.8333, 1.0, 0.2423], ["N", 0.6667, 0.1667, 0.2423], ["N", 0.8333, 0.5, 0.2423], ["N", 0.0, 0.8333, 0.2423], ["N", 1.0, 0.3333, 0.2423], ["H", 0.3333, 1.0, 0.2647], ["H", 0.1667, 0.1667, 0.2647], ["H", 0.3333, 0.5, 0.2647], ["H", 0.5, 0.8333, 0.2647], ["H", 0.6667, 0.6667, 0.2647], ["H", 0.6667, 0.1667, 0.2647], ["H", 0.8333, 0.5, 0.2647], ["H", 0.0, 0.8333, 0.2647], ["H", 1.0, 0.3333, 0.2647], ["O", 0.8802, 0.2482, 0.9072], ["Al", 0.067, 0.5304, 0.727], ["O", 0.672, 0.7911, 0.754], ["Al", 0.8363, 0.8423, 0.7322], ["O", 0.7841, 0.9651, 0.7128], ["Al", 0.2363, 0.2746, 0.8749], ["O", 0.4071, 0.1154, 0.7579], ["Al", 0.0485, 0.7907, 0.7348], ["O", 0.8584, 0.4776, 0.9072], ["O", 0.8529, 0.6438, 0.9618], ["O", 0.9555, 0.0275, 0.7535], ["Al", 0.2539, 0.0625, 0.7783], ["Al", 0.9207, 0.1257, 0.8868], ["O", 0.6161, 0.4948, 0.6541], ["Al", 0.6502, 0.6617, 0.6726], ["Al", 0.7499, 0.5712, 0.89], ["Al", 0.4575, 0.3892, 0.9306], ["O", 0.7565, 0.9718, 0.8648], ["O", 0.951, 0.9387, 0.9631], ["Al", 0.5145, 0.2913, 0.7719], ["O", 0.3851, 0.2855, 0.8967], ["O", 0.9956, 0.4729, 0.8624], ["Al", 0.6882, 0.1569, 0.6713], ["O", 0.0307, 0.0068, 0.656], ["Al", 0.5388, 0.8821, 0.7889], ["Al", 0.7932, 0.3391, 0.7274], ["O", 0.1165, 0.7908, 0.6572], ["Al", 0.8106, 0.5553, 0.7695], ["Al", 0.7704, 0.0758, 0.8346], ["O", 0.3392, 0.5047, 0.8017], ["O", 0.1298, 0.7286, 0.8934], ["O", 0.6474, 0.2749, 0.7516], ["Al", 0.3799, 0.6022, 0.7044], ["O", 0.4273, 0.1027, 0.8581], ["O", 0.0244, 0.2118, 0.7012], ["Si", 0.9865, 0.074, 0.7885], ["O", 0.1445, 0.848, 0.9592], ["O", 0.5625, 0.0006, 0.6542], ["O", 0.3626, 0.6822, 0.9587], ["O", 0.2116, 0.3829, 0.8478], ["Al", 0.2832, 0.5083, 0.9412], ["O", 0.7091, 0.2024, 0.8529], ["Al", 0.5958, 0.6112, 0.7441], ["O", 0.0937, 0.1917, 0.8971], ["O", 0.2197, 0.1258, 0.7027], ["O", 0.8983, 0.6519, 0.8618], ["O", 0.33, 0.7337, 0.6542], ["Si", 0.4751, 0.6121, 0.8237], ["Al", 0.7725, 0.2966, 0.887], ["Al", 0.2267, 0.8161, 0.793], ["O", 0.5691, 0.2781, 0.8099], ["O", 0.2069, 0.5556, 0.7002], ["Al", 0.9636, 0.5617, 0.8299], ["O", 0.5955, 0.0125, 0.8159], ["Al", 0.9964, 0.8435, 0.6713], ["O", 0.0521, 0.5041, 0.6547], ["Si", 0.0294, 0.7826, 0.8803], ["O", 0.5077, 0.9977, 0.9568], ["Al", 0.5052, 0.2474, 0.8813], ["O", 0.4608, 0.5758, 0.6755], ["O", 0.5484, 0.5202, 0.829], ["O", 0.146, 0.3046, 0.6559], ["Al", 0.6486, 0.4429, 0.8274], ["O", 0.6915, 0.6757, 0.7105], ["O", 0.1315, 0.4869, 0.9193], ["O", 0.1478, 0.498, 0.7583], ["O", 0.3793, 0.4952, 0.9112], ["Al", 0.3189, 0.5916, 0.7712], ["O", 0.0972, 0.0277, 0.7986], ["O", 0.9138, 0.493, 0.7525], ["O", 0.6004, 0.2088, 0.9075], ["O", 0.1486, 0.3656, 0.9615], ["Al", 0.5392, 0.1669, 0.944], ["O", 0.0978, 0.6934, 0.7119], ["O", 0.407, 0.2082, 0.9542], ["O", 0.6446, 0.4776, 0.9237], ["Al", 0.0176, 0.3421, 0.6757], ["O", 0.6214, 0.4895, 0.7648], ["Al", 0.9907, 0.3334, 0.9406], ["O", 0.8108, 0.5306, 0.8089], ["Si", 0.362, 0.1414, 0.6898], ["O", 0.6667, 0.8714, 0.9625], ["Al", 0.4807, 0.6342, 0.8886], ["O", 0.9843, 0.8657, 0.7089], ["Al", 0.253, 0.0374, 0.8419], ["Al", 0.6215, 0.8853, 0.7299], ["Al", 0.5086, 0.8387, 0.9445], ["Al", 0.839, 0.9975, 0.9508], ["O", 0.8543, 0.2099, 0.6557], ["Al", 0.5519, 0.1327, 0.83], ["Al", 0.9066, 0.1268, 0.7291], ["O", 0.5687, 0.9722, 0.7542], ["O", 0.6504, 0.2853, 0.656], ["Al", 0.1177, 0.1589, 0.6789], ["O", 0.5381, 0.7978, 0.9086], ["O", 0.9467, 0.3909, 0.7053], ["O", 0.8334, 0.7242, 0.6564], ["O", 0.338, 0.1262, 0.6545], ["O", 0.3108, 0.9887, 0.8097], ["O", 0.8802, 0.1652, 0.9621], ["O", 0.8835, 0.238, 0.7528], ["Al", 0.0493, 0.3696, 0.8421], ["O", 0.1719, 0.8776, 0.7622], ["O", 0.1144, 0.9281, 0.864], ["Al", 0.1614, 0.6651, 0.6751], ["O", 0.3392, 0.2595, 0.7845], ["O", 0.4263, 0.4669, 0.9618], ["O", 0.4179, 0.0444, 0.7034], ["O", 0.8413, 0.0293, 0.8043], ["O", 0.8395, 0.9803, 0.9138], ["O", 0.4299, 0.6491, 0.8543], ["O", 0.6766, 0.3114, 0.9629], ["Al", 0.5328, 0.1014, 0.7352], ["Al", 0.7103, 0.8533, 0.8921], ["O", 0.2667, 0.203, 0.8419], ["O", 0.7487, 0.4485, 0.7025], ["Al", 0.0052, 0.3569, 0.7773], ["O", 0.0843, 0.2525, 0.7922], ["O", 0.1071, 0.7056, 0.8171], ["O", 0.9422, 0.4493, 0.9601], ["O", 0.6443, 0.8081, 0.6546], ["O", 0.5585, 0.7484, 0.8041], ["Si", 0.6279, 0.3906, 0.6792], ["O", 0.4808, 0.3055, 0.696], ["O", 0.9316, 0.7775, 0.9088], ["O", 0.417, 0.5729, 0.7415], ["O", 0.6547, 0.4068, 0.8663], ["Al", 0.9833, 0.809, 0.946], ["Al", 0.2564, 0.3116, 0.8119], ["Al", 0.7941, 0.4734, 0.9446], ["O", 0.8847, 0.7253, 0.7543], ["Al", 0.5042, 0.8293, 0.6674], ["O", 0.4832, 0.7954, 0.7052], ["O", 0.9865, 0.4184, 0.8111], ["O", 0.6894, 0.1592, 0.7091], ["Al", 0.0489, 0.5511, 0.8973], ["O", 0.3496, 0.7621, 0.782], ["O", 0.6621, 0.6759, 0.8862], ["O", 0.9386, 0.1979, 0.8506]]}, "structure_after_r2scan": {"lattice_angstrom": [[9.567, 5.524, 0.0], [-9.567, 5.524, 0.0], [0.0, 0.0, 45.522]], "sites_fractional": [["Ga", 0.0045, 0.5017, 0.616], ["Ga", 0.1655, 0.8318, 0.6171], ["Ga", 0.005, 0.0053, 0.6157], ["Ga", 0.1685, 0.3337, 0.6162], ["Ga", 0.3298, 0.6703, 0.6159], ["Ga", 0.3345, 0.1638, 0.6163], ["Ga", 0.5077, 0.4992, 0.6175], ["Ga", 0.6719, 0.8367, 0.6143], ["Ga", 0.5045, 0.9992, 0.6156], ["Ga", 0.6654, 0.331, 0.6154], ["Ga", 0.8342, 0.6722, 0.6176], ["Ga", 0.8388, 0.1741, 0.6159], ["N", 0.1655, 0.6687, 0.6009], ["N", 0.3351, 0.9965, 0.6031], ["N", 0.1714, 0.1693, 0.6016], ["N", 0.339, 0.5035, 0.6048], ["N", 0.5018, 0.8323, 0.6013], ["N", 0.4997, 0.332, 0.6021], ["N", 0.6677, 0.6667, 0.6017], ["N", 0.8382, 0.0061, 0.6025], ["N", 0.669, 0.1679, 0.6014], ["N", 0.834, 0.5023, 0.6044], ["N", 0.0016, 0.8363, 0.6021], ["N", 0.0044, 0.3367, 0.6011], ["Ga", 0.1664, 0.6673, 0.5589], ["Ga", 0.3332, 0.9989, 0.5598], ["Ga", 0.1673, 0.1671, 0.5593], ["Ga", 0.3344, 0.5006, 0.5603], ["Ga", 0.4999, 0.8331, 0.559], ["Ga", 0.4995, 0.3331, 0.5594], ["Ga", 0.6668, 0.6662, 0.5593], ["Ga", 0.8345, 0.0014, 0.5594], ["Ga", 0.667, 0.1667, 0.559], ["Ga", 0.8338, 0.5009, 0.5602], ["Ga", 0.0003, 0.8336, 0.5596], ["Ga", 0.0006, 0.3338, 0.559], ["N", 0.0, 0.5, 0.5452], ["N", 0.1667, 0.8333, 0.5452], ["N", 0.0, 0.0, 0.5452], ["N", 0.1667, 0.3333, 0.5452], ["N", 0.3333, 0.6667, 0.5452], ["N", 0.3333, 0.1667, 0.5452], ["N", 0.5, 0.5, 0.5452], ["N", 0.6667, 0.8333, 0.5452], ["N", 0.5, 0.0, 0.5452], ["N", 0.6667, 0.3333, 0.5452], ["N", 0.8333, 0.6667, 0.5452], ["N", 0.8333, 0.1667, 0.5452], ["Ga", 0.0, 0.5, 0.5022], ["Ga", 0.1667, 0.8333, 0.5022], ["Ga", 0.0, 0.0, 0.5022], ["Ga", 0.1667, 0.3333, 0.5022], ["Ga", 0.3333, 0.6667, 0.5022], ["Ga", 0.3333, 0.1667, 0.5022], ["Ga", 0.5, 0.5, 0.5022], ["Ga", 0.6667, 0.8333, 0.5022], ["Ga", 0.5, 0.0, 0.5022], ["Ga", 0.6667, 0.3333, 0.5022], ["Ga", 0.8333, 0.6667, 0.5022], ["Ga", 0.8333, 0.1667, 0.5022], ["N", 0.1667, 0.6667, 0.4882], ["N", 0.3333, 1.0, 0.4882], ["N", 0.1667, 0.1667, 0.4882], ["N", 0.3333, 0.5, 0.4882], ["N", 0.5, 0.8333, 0.4882], ["N", 0.5, 0.3333, 0.4882], ["N", 0.6667, 0.6667, 0.4882], ["N", 0.8333, 1.0, 0.4882], ["N", 0.6667, 0.1667, 0.4882], ["N", 0.8333, 0.5, 0.4882], ["N", 0.0, 0.8333, 0.4882], ["N", 1.0, 0.3333, 0.4882], ["Ga", 0.1667, 0.6667, 0.4452], ["Ga", 0.3333, 1.0, 0.4452], ["Ga", 0.1667, 0.1667, 0.4452], ["Ga", 0.3333, 0.5, 0.4452], ["Ga", 0.5, 0.8333, 0.4452], ["Ga", 0.5, 0.3333, 0.4452], ["Ga", 0.6667, 0.6667, 0.4452], ["Ga", 0.8333, 1.0, 0.4452], ["Ga", 0.6667, 0.1667, 0.4452], ["Ga", 0.8333, 0.5, 0.4452], ["Ga", 0.0, 0.8333, 0.4452], ["Ga", 1.0, 0.3333, 0.4452], ["N", 0.0, 0.5, 0.4311], ["N", 0.1667, 0.8333, 0.4311], ["N", 0.0, 0.0, 0.4311], ["N", 0.1667, 0.3333, 0.4311], ["N", 0.3333, 0.6667, 0.4311], ["N", 0.3333, 0.1667, 0.4311], ["N", 0.5, 0.5, 0.4311], ["N", 0.6667, 0.8333, 0.4311], ["N", 0.5, 0.0, 0.4311], ["N", 0.6667, 0.3333, 0.4311], ["N", 0.8333, 0.6667, 0.4311], ["N", 0.8333, 0.1667, 0.4311], ["Ga", 0.0, 0.5, 0.3881], ["Ga", 0.1667, 0.8333, 0.3881], ["Ga", 0.0, 0.0, 0.3881], ["Ga", 0.1667, 0.3333, 0.3881], ["Ga", 0.3333, 0.6667, 0.3881], ["Ga", 0.3333, 0.1667, 0.3881], ["Ga", 0.5, 0.5, 0.3881], ["Ga", 0.6667, 0.8333, 0.3881], ["Ga", 0.5, 0.0, 0.3881], ["Ga", 0.6667, 0.3333, 0.3881], ["Ga", 0.8333, 0.6667, 0.3881], ["Ga", 0.8333, 0.1667, 0.3881], ["N", 0.1667, 0.6667, 0.3741], ["N", 0.3333, 1.0, 0.3741], ["N", 0.1667, 0.1667, 0.3741], ["N", 0.3333, 0.5, 0.3741], ["N", 0.5, 0.8333, 0.3741], ["N", 0.5, 0.3333, 0.3741], ["N", 0.6667, 0.6667, 0.3741], ["N", 0.8333, 1.0, 0.3741], ["N", 0.6667, 0.1667, 0.3741], ["N", 0.8333, 0.5, 0.3741], ["N", 0.0, 0.8333, 0.3741], ["N", 1.0, 0.3333, 0.3741], ["H", 0.3333, 1.0, 0.3517], ["H", 0.1667, 0.1667, 0.3517], ["H", 0.3333, 0.5, 0.3517], ["H", 0.5, 0.8333, 0.3517], ["H", 0.6667, 0.6667, 0.3517], ["H", 0.6667, 0.1667, 0.3517], ["H", 0.8333, 0.5, 0.3517], ["H", 0.0, 0.8333, 0.3517], ["H", 1.0, 0.3333, 0.3517], ["Ga", 0.9924, 0.4938, 0.999], ["Ga", 0.164, 0.833, 0.9977], ["Ga", 1.0, 0.993, 0.0021], ["Ga", 0.1638, 0.3345, 0.0003], ["Ga", 0.3308, 0.6655, 0.0005], ["Ga", 0.3407, 0.1715, 0.9945], ["Ga", 0.4897, 0.4948, 0.9995], ["Ga", 0.6648, 0.833, 0.0025], ["Ga", 0.499, 0.9984, 0.0001], ["Ga", 0.6656, 0.3298, 0.0029], ["Ga", 0.8318, 0.662, 0.002], ["Ga", 0.8379, 0.1684, 0.0016], ["N", 0.1623, 0.6641, 0.0122], ["N", 0.3335, 0.0022, 0.012], ["N", 0.1702, 0.1663, 0.0111], ["N", 0.3289, 0.5006, 0.0153], ["N", 0.4964, 0.8324, 0.0145], ["N", 0.4985, 0.333, 0.014], ["N", 0.6618, 0.6628, 0.013], ["N", 0.8342, 0.9987, 0.0153], ["N", 0.6664, 0.1612, 0.0144], ["N", 0.8307, 0.4963, 0.0157], ["N", 0.9984, 0.8282, 0.0158], ["N", 0.9991, 0.334, 0.0156], ["Ga", 0.1655, 0.6663, 0.056], ["Ga", 0.3328, 0.0009, 0.0557], ["Ga", 0.1686, 0.1674, 0.0558], ["Ga", 0.3327, 0.5003, 0.0574], ["Ga", 0.4989, 0.8334, 0.0574], ["Ga", 0.4988, 0.3329, 0.0567], ["Ga", 0.6657, 0.6653, 0.0568], ["Ga", 0.8339, 0.0003, 0.0577], ["Ga", 0.6667, 0.1654, 0.0573], ["Ga", 0.8337, 0.4996, 0.0577], ["Ga", 0.0003, 0.8325, 0.0577], ["Ga", 0.0003, 0.3342, 0.0575], ["N", 0.0, 0.5, 0.0711], ["N", 0.1667, 0.8333, 0.0711], ["N", 0.0, 0.0, 0.0711], ["N", 0.1667, 0.3333, 0.0711], ["N", 0.3333, 0.6667, 0.0711], ["N", 0.3333, 0.1667, 0.0711], ["N", 0.5, 0.5, 0.0711], ["N", 0.6667, 0.8333, 0.0711], ["N", 0.5, 0.0, 0.0711], ["N", 0.6667, 0.3333, 0.0711], ["N", 0.8333, 0.6667, 0.0711], ["N", 0.8333, 0.1667, 0.0711], ["Ga", 0.0, 0.5, 0.1141], ["Ga", 0.1667, 0.8333, 0.1141], ["Ga", 0.0, 0.0, 0.1141], ["Ga", 0.1667, 0.3333, 0.1141], ["Ga", 0.3333, 0.6667, 0.1141], ["Ga", 0.3333, 0.1667, 0.1141], ["Ga", 0.5, 0.5, 0.1141], ["Ga", 0.6667, 0.8333, 0.1141], ["Ga", 0.5, 0.0, 0.1141], ["Ga", 0.6667, 0.3333, 0.1141], ["Ga", 0.8333, 0.6667, 0.1141], ["Ga", 0.8333, 0.1667, 0.1141], ["N", 0.1667, 0.6667, 0.1282], ["N", 0.3333, 1.0, 0.1282], ["N", 0.1667, 0.1667, 0.1282], ["N", 0.3333, 0.5, 0.1282], ["N", 0.5, 0.8333, 0.1282], ["N", 0.5, 0.3333, 0.1282], ["N", 0.6667, 0.6667, 0.1282], ["N", 0.8333, 1.0, 0.1282], ["N", 0.6667, 0.1667, 0.1282], ["N", 0.8333, 0.5, 0.1282], ["N", 0.0, 0.8333, 0.1282], ["N", 1.0, 0.3333, 0.1282], ["Ga", 0.1667, 0.6667, 0.1712], ["Ga", 0.3333, 1.0, 0.1712], ["Ga", 0.1667, 0.1667, 0.1712], ["Ga", 0.3333, 0.5, 0.1712], ["Ga", 0.5, 0.8333, 0.1712], ["Ga", 0.5, 0.3333, 0.1712], ["Ga", 0.6667, 0.6667, 0.1712], ["Ga", 0.8333, 1.0, 0.1712], ["Ga", 0.6667, 0.1667, 0.1712], ["Ga", 0.8333, 0.5, 0.1712], ["Ga", 0.0, 0.8333, 0.1712], ["Ga", 1.0, 0.3333, 0.1712], ["N", 0.0, 0.5, 0.1852], ["N", 0.1667, 0.8333, 0.1852], ["N", 0.0, 0.0, 0.1852], ["N", 0.1667, 0.3333, 0.1852], ["N", 0.3333, 0.6667, 0.1852], ["N", 0.3333, 0.1667, 0.1852], ["N", 0.5, 0.5, 0.1852], ["N", 0.6667, 0.8333, 0.1852], ["N", 0.5, 0.0, 0.1852], ["N", 0.6667, 0.3333, 0.1852], ["N", 0.8333, 0.6667, 0.1852], ["N", 0.8333, 0.1667, 0.1852], ["Ga", 0.0, 0.5, 0.2282], ["Ga", 0.1667, 0.8333, 0.2282], ["Ga", 0.0, 0.0, 0.2282], ["Ga", 0.1667, 0.3333, 0.2282], ["Ga", 0.3333, 0.6667, 0.2282], ["Ga", 0.3333, 0.1667, 0.2282], ["Ga", 0.5, 0.5, 0.2282], ["Ga", 0.6667, 0.8333, 0.2282], ["Ga", 0.5, 0.0, 0.2282], ["Ga", 0.6667, 0.3333, 0.2282], ["Ga", 0.8333, 0.6667, 0.2282], ["Ga", 0.8333, 0.1667, 0.2282], ["N", 0.1667, 0.6667, 0.2423], ["N", 0.3333, 1.0, 0.2423], ["N", 0.1667, 0.1667, 0.2423], ["N", 0.3333, 0.5, 0.2423], ["N", 0.5, 0.8333, 0.2423], ["N", 0.5, 0.3333, 0.2423], ["N", 0.6667, 0.6667, 0.2423], ["N", 0.8333, 1.0, 0.2423], ["N", 0.6667, 0.1667, 0.2423], ["N", 0.8333, 0.5, 0.2423], ["N", 0.0, 0.8333, 0.2423], ["N", 1.0, 0.3333, 0.2423], ["H", 0.3333, 1.0, 0.2647], ["H", 0.1667, 0.1667, 0.2647], ["H", 0.3333, 0.5, 0.2647], ["H", 0.5, 0.8333, 0.2647], ["H", 0.6667, 0.6667, 0.2647], ["H", 0.6667, 0.1667, 0.2647], ["H", 0.8333, 0.5, 0.2647], ["H", 0.0, 0.8333, 0.2647], ["H", 1.0, 0.3333, 0.2647], ["O", 0.8738, 0.249, 0.9074], ["Al", 0.0636, 0.5407, 0.7273], ["O", 0.6652, 0.8038, 0.754], ["Al", 0.8321, 0.8547, 0.7326], ["O", 0.7797, 0.9744, 0.7127], ["Al", 0.2303, 0.2771, 0.8749], ["O", 0.4017, 0.1222, 0.7578], ["Al", 0.0398, 0.7947, 0.7355], ["O", 0.8547, 0.4797, 0.9073], ["O", 0.8498, 0.6431, 0.9618], ["O", 0.9499, 0.0371, 0.7532], ["Al", 0.249, 0.067, 0.7786], ["Al", 0.9164, 0.1291, 0.8868], ["O", 0.6045, 0.5028, 0.6548], ["Al", 0.6546, 0.6751, 0.6727], ["Al", 0.7482, 0.5782, 0.8901], ["Al", 0.4564, 0.3988, 0.9297], ["O", 0.7508, 0.9777, 0.8649], ["O", 0.9486, 0.9376, 0.9629], ["Al", 0.5086, 0.2985, 0.7723], ["O", 0.3814, 0.2912, 0.8966], ["O", 0.9888, 0.474, 0.8626], ["Al", 0.6762, 0.1582, 0.6718], ["O", 0.0248, 0.0097, 0.6565], ["Al", 0.5384, 0.8886, 0.7887], ["Al", 0.7901, 0.3502, 0.7272], ["O", 0.1159, 0.7986, 0.6573], ["Al", 0.8048, 0.5649, 0.77], ["Al", 0.7667, 0.0816, 0.8346], ["O", 0.3338, 0.5104, 0.8018], ["O", 0.1271, 0.7299, 0.8931], ["O", 0.6426, 0.2873, 0.7511], ["Al", 0.3794, 0.6179, 0.7053], ["O", 0.4253, 0.1092, 0.8581], ["O", 0.0168, 0.2173, 0.7007], ["Si", 0.9819, 0.0799, 0.7883], ["O", 0.1405, 0.8431, 0.9591], ["O", 0.5581, 0.9985, 0.6548], ["O", 0.3608, 0.6842, 0.9588], ["O", 0.2079, 0.3877, 0.8482], ["Al", 0.2783, 0.5114, 0.941], ["O", 0.7075, 0.2088, 0.8528], ["Al", 0.5932, 0.6233, 0.7451], ["O", 0.0897, 0.1983, 0.8978], ["O", 0.213, 0.136, 0.7045], ["O", 0.8957, 0.6553, 0.8616], ["O", 0.3265, 0.742, 0.6533], ["Si", 0.4697, 0.6171, 0.8237], ["Al", 0.7695, 0.3009, 0.8869], ["Al", 0.2236, 0.8207, 0.7934], ["O", 0.5662, 0.2848, 0.81], ["O", 0.2069, 0.5694, 0.7009], ["Al", 0.9598, 0.566, 0.8299], ["O", 0.5928, 0.0186, 0.8159], ["Al", 0.9943, 0.8479, 0.672], ["O", 0.051, 0.5108, 0.6549], ["Si", 0.0268, 0.7843, 0.8802], ["O", 0.5061, 0.9993, 0.9568], ["Al", 0.5021, 0.2537, 0.8812], ["O", 0.4642, 0.6151, 0.6738], ["O", 0.5398, 0.5222, 0.8295], ["O", 0.1385, 0.3083, 0.6557], ["Al", 0.6443, 0.4492, 0.8276], ["O", 0.6847, 0.6834, 0.7109], ["O", 0.1268, 0.4888, 0.9193], ["O", 0.1427, 0.5063, 0.7586], ["O", 0.3785, 0.5032, 0.9114], ["Al", 0.3142, 0.598, 0.7714], ["O", 0.0907, 0.0311, 0.7979], ["O", 0.9091, 0.5079, 0.7517], ["O", 0.5963, 0.2131, 0.9074], ["O", 0.1462, 0.3691, 0.9615], ["Al", 0.5333, 0.1675, 0.9437], ["O", 0.0924, 0.7026, 0.7117], ["O", 0.3992, 0.2029, 0.9545], ["O", 0.6425, 0.4837, 0.9236], ["Al", 0.0088, 0.3465, 0.6757], ["O", 0.6162, 0.4999, 0.7656], ["Al", 0.9872, 0.3332, 0.9403], ["O", 0.8069, 0.5371, 0.8091], ["Si", 0.356, 0.1574, 0.6907], ["O", 0.6645, 0.8719, 0.9623], ["Al", 0.4768, 0.6402, 0.8881], ["O", 0.9779, 0.8714, 0.7094], ["Al", 0.2509, 0.0414, 0.8424], ["Al", 0.6178, 0.9007, 0.7298], ["Al", 0.5063, 0.8411, 0.9444], ["Al", 0.8373, 0.9966, 0.9503], ["O", 0.8446, 0.2191, 0.6556], ["Al", 0.5507, 0.1397, 0.83], ["Al", 0.9004, 0.1369, 0.7291], ["O", 0.5652, 0.9846, 0.7547], ["O", 0.6341, 0.2853, 0.6562], ["Al", 0.1123, 0.1639, 0.6791], ["O", 0.5351, 0.8034, 0.9083], ["O", 0.945, 0.4008, 0.7056], ["O", 0.8332, 0.7245, 0.6567], ["O", 0.3232, 0.1472, 0.6555], ["O", 0.305, 0.9933, 0.8098], ["O", 0.8798, 0.1644, 0.9619], ["O", 0.8801, 0.2488, 0.753], ["Al", 0.0452, 0.3737, 0.8422], ["O", 0.1662, 0.8797, 0.7626], ["O", 0.1123, 0.9316, 0.8646], ["Al", 0.1606, 0.6736, 0.6753], ["O", 0.3346, 0.265, 0.7852], ["O", 0.4226, 0.4659, 0.9619], ["O", 0.4207, 0.0651, 0.7024], ["O", 0.8369, 0.0349, 0.8042], ["O", 0.8386, 0.9813, 0.9134], ["O", 0.4234, 0.6555, 0.8542], ["O", 0.6701, 0.3128, 0.9626], ["Al", 0.5295, 0.1127, 0.7354], ["Al", 0.7063, 0.8581, 0.8917], ["O", 0.2587, 0.2041, 0.8422], ["O", 0.7446, 0.4546, 0.7012], ["Al", 0.0038, 0.3623, 0.7776], ["O", 0.0809, 0.2582, 0.7923], ["O", 0.1064, 0.709, 0.8177], ["O", 0.936, 0.4464, 0.9602], ["O", 0.66, 0.8262, 0.6545], ["O", 0.5563, 0.7537, 0.8045], ["Si", 0.6195, 0.3974, 0.6791], ["O", 0.4733, 0.3226, 0.6967], ["O", 0.9265, 0.7741, 0.9088], ["O", 0.4134, 0.581, 0.7416], ["O", 0.6513, 0.4129, 0.8665], ["Al", 0.9803, 0.8075, 0.9459], ["Al", 0.2525, 0.3168, 0.8123], ["Al", 0.7894, 0.4737, 0.9443], ["O", 0.8766, 0.7359, 0.7552], ["Al", 0.5029, 0.8204, 0.6672], ["O", 0.4789, 0.8098, 0.7058], ["O", 0.9826, 0.4231, 0.8112], ["O", 0.688, 0.1678, 0.7096], ["Al", 0.0438, 0.5525, 0.8973], ["O", 0.3482, 0.7691, 0.7819], ["O", 0.6581, 0.6809, 0.8858], ["O", 0.9363, 0.2019, 0.8507]]}, "definitions": "The barrier for holes is the channel's valence edge less the insulator's, and that for electrons is the insulator's conduction edge less the channel's. By our own rule, the glass's valence edge passes over one filled level for every 20 anions, which in oxides usually puts it 0.2 to 0.7 eV under the highest, and with nitrogen can put it further. Its conduction edge passes over up to as many empty levels that are spread over fewer than ten atoms.", "notes_on_the_results": {"known_limit": "Against 12 measured cases on GaN and SiC, ten of this method's conduction edges were within about 0.8 eV, as often high as low. MgO's was about 3 eV too low, and that of an oxide of Al and Ti 1.5 eV too high. So a change in the barrier for electrons between insulators was no better than predicting none. "}, "run_times": ["r²SCAN and HSE06 on the channel's crystal (4 atoms): 11 s on 16 vCPUs (Intel Xeon).", "melt, quench and vibrations of the glass with PET-MAD, 6 runs (125 atoms): 2,697 to 4,099 s each on 4 vCPUs (AMD EPYC).", "r²SCAN relaxation of the glass in the DFT code, 6 runs (125 atoms): 99 to 333 s each on 16 vCPUs (AMD EPYC, Intel Xeon).", "levels of the glass in the DFT code, once with HSE06 and twice with dielectric-dependent PBE0, 6 runs (125 atoms): 133 to 356 s each on 16 vCPUs (AMD EPYC, Intel Xeon).", "melt and quench of the insulator on the channel with PET-MAD, 10 runs (307 atoms): 721 to 2,432 s each on 16 vCPUs (AMD EPYC, Intel Xeon).", "r²SCAN relaxation of the stack in the DFT code, 10 runs (397 atoms): 259 to 775 s each on 16 vCPUs (AMD EPYC, Intel Xeon)."]}